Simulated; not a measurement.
{"step": "Mo(CH2CHCH2)Cp(CO)2* + O* → Mo(cyclo[CCHCHCHCH])(CH2CHCH2)(CO)2* + OH*", "covered_by": "O*, 8 in the cell, or 4.6 a nm²", "abbreviations": {"Cp": "cyclopentadienyl, C5H5"}, "face": "Mo(110)", "about": "Part of a network of reactions for the thermal atomic layer deposition of Mo on itself. The slab was cut from the crystal at rev-vdW-DF2's lattice (a = 3.149 Å), and is 6.7 Å thick, with its lowest 50% of atoms held. In rev-vdW-DF2's tests of this slab with Cl, CO and an adatom, a finer k-mesh than the energies' moved an energy of adsorption by up to 0.03 eV (1.5%), a wider cell (where the site was the same) by 0.02 eV (0.8%), and more held layers by 0.02 eV (0.9%), where the percentages are of those energies' mean size. ", "method": "Plane-wave PAW DFT in our DFT code. rev-vdW-DF2 made the structures and vibrations, from starts that learned potentials proposed, and r²SCAN+rVV10, optB88-vdW and RPBE are single points on those structures. optB88-vdW is close kin to rev-vdW-DF2, so their agreement shows little. RPBE has no dispersion, so it binds large fragments too weakly, to the slab and to each other. A star marks what is adsorbed. Energies are electronic, with no zero-point energy unless they say so. PET-MAD ran with D3 dispersion. The slab is Mo100, with its lowest 50 atoms held, in a cell of 1.75 nm² by 25 Å, with a dipole correction. Its k-mesh is 2×2 shifted for structures and 3×3 for energies, which are extrapolated from a Gaussian smearing of 0.2 eV. Each energy had a search for lower electronic states. rev-vdW-DF2's also tested for a magnet, and the other methods have spin only where it found one. In a bond or a structure the slab's atoms are marked (s) and the layer's (l), and z is from the slab's highest atom under the layer alone. Atoms count as bonded within 1.22 times the sum of their covalent radii plus 0.1 Å, and hollows of different stacking aren't told apart. Wavenumbers are with the slab held still, so by the reduced mass the stretch of a bond to one of its atoms is too low, by up to about half where that atom is much the lighter. The layer is held still too, so the stretch of a heavy atom's bond to one of its light atoms can be several times too low. The layer's copies are spectators, and whatever the equation names is added to them. Every structure has that same count, which stay whole on the slab but are arranged anew, and its energy is taken against the layer alone, as its own search arranged it, which needn't be the lowest way. What is added can squeeze the spectators into the rest of a small cell, which can cost more than on a wide face at this coverage. Only a metal atom that is added, bare or in a complex, may bond to spectators, and not if one of its ligands is their like. Any other bond to one counts as another species, and so as another step. Whether such a layer would form, or last at a process's temperature, isn't tested here. Each reactant and product is at its lowest found, in a cell of its own with the whole layer. But Mo(CH2CHCH2)Cp(CO)2* was sought by landing the free molecule, so a lower form may lie behind a barrier. A path may pass through such a form, and the values still count from the given one.", "the_layer_alone_in_rev-vdW-DF2": {"copies_by_their_bonds": {"O to 3 Mo": 8}}, "search": "The learned potential PET-MAD began 18 scans and 40 guesses with the bonds half made, tried tops in 64 further arrangements of the spectators, and refined the lowest. DFT tried 3 of its lowest paths, and a lower one may exist. Moves between sites, of the spectators too, are taken to be faster than the step.", "known_errors": ["Against 15 barriers of small molecules on Ru, Rh, Ir and NiAl, derived from measurements (three are those of functionals that match molecular beams, one of them RPBE), the mean absolute error was 0.41 eV (46% of the mean size) in rev-vdW-DF2, 0.50 (55%) in r²SCAN+rVV10, 0.35 (39%) in optB88-vdW and 0.16 (18%) in RPBE. On average rev-vdW-DF2 put the 7 from the gas 0.56 eV (77%) too low, the 5 splittings on the surface 0.29 eV (31%) too low and the 3 recombinations 0.28 eV (22%) too high. In rev-vdW-DF2, 29 differences between them of over 0.2 eV (0.87 on average) were 58% off, and 86% had the right sign. So rev-vdW-DF2 missed our pass mark (0.2 eV and 25%, with differences under 50% off and 85% right in sign). RPBE met it. Trends between faces are barely tested. No measured case had a halogen, a precursor or a large ligand, or was on Mo or a silicide.", "In all 26 whole reactions that were checked against tabulated enthalpies (of metal halides, carbonyls and RuO₄), all four methods put the way from the gaseous precursor to the film too far uphill, by a mean 1.6 to 1.9 eV a molecule (47% to 57% of the mean size). Their spread doesn't show this error, and how it's shared among the steps is unknown.", "That check is of clean faces. Among spectators only two values were checked, water's binding among O on Ru and CO's barrier to burning among O on Rh (with 0.44 of a layer, against the measured 0.5), and the mean absolute error was 0.18 eV (20% of the mean size) in rev-vdW-DF2, 0.33 (37%) in r²SCAN+rVV10, 0.18 (21%) in optB88-vdW and 0.27 (30%) in RPBE. These are too few for a pass.", "A lower arrangement may exist. A fragment that is no step's reactant has seldom had such a start.", "Of 161 random states and tops on covered faces, a search twice as long from another seed found one lower by over 0.1 eV for 29 (18%), by 1.12 eV at most, and only a higher one for 25. It found one for 1 of the 2 that had none.", "In 14 random cases with no spin in the narrower cells, VASP's r²SCAN+rVV10 gave the saddles' heights over their two ends within 0.008 eV of this program's on average (1.0% of their mean size), and 0.04 eV at worst."], "outcome": "The top is a saddle that was converged on DFT's forces, with a negative curvature along its mode. DFT relaxations from its two sides gave the structures before and after it. Those could stop at 0.05 eV/Å, so either may be a shelf and no true minimum.", "top_above_the_reactants_eV": {"covered": {"rev-vdW-DF2": 2.13, "r²SCAN+rVV10": 2.23, "optB88-vdW": 2.31, "RPBE": 2.62, "range": "0.49 eV, 21% of their mean size (0.18 eV without RPBE)"}, "clean": {"rev-vdW-DF2": 1.62, "r²SCAN+rVV10": 1.75, "optB88-vdW": 1.7, "RPBE": 1.94}}, "rise_of_the_top_from_the_clean_face_eV": {"rev-vdW-DF2": 1.08, "r²SCAN+rVV10": 0.96, "optB88-vdW": 1.19, "RPBE": 1.46, "range": "0.50 eV, 43% of their mean size (0.23 eV without RPBE)", "signs": "agree"}, "rates": {"about": "By transition-state theory, at kT/h over the highest in free energy of the top and the two sides, with no tunnelling, diffusion or count of equivalent paths. Where two fragments meet, a constant is per site, and is to be multiplied by both coverages. The adsorbate's atoms vibrate harmonically on a rigid slab, with imaginary modes and those under 50 cm⁻¹ raised to that, which understates the entropy of what is loosely bound. They leave out the layer's own vibrations and the entropy of its arrangements. The products apart have no energy here, so no rise to them is counted.", "°C": [200, 300, 400], "forward": {"rev-vdW-DF2_zero_point_change_to_the_top_eV": -0.17, "rev-vdW-DF2_prefactor_over_the_top_at_300_°C_per_s": "1.6e+12", "log10_rate_constant_per_s": {"rev-vdW-DF2": [-8.7, -5.1, -2.5], "r²SCAN+rVV10": [-9.8, -6.0, -3.2], "optB88-vdW": [-10.6, -6.6, -3.8], "RPBE": [-13.9, -9.3, -6.1], "range": [5.2, 4.2, 3.6], "range_without_RPBE": [1.9, 1.5, 1.3]}}}, "in_rev-vdW-DF2": {"apart": {"Mo(CH2CHCH2)Cp(CO)2*": "Mo to 4 Mo; C to 2 Mo; C to 1 Mo; C to 3 Mo (×3); O to 2 Mo (×2)", "O*": "O to 3 Mo"}, "along_the_path": {"before": {"eV_against_the_top_on_the_structures_mesh": -1.44, "parting_C14–H15_Å": 1.09, "forming_H15–O24_Å": 2.61, "bonded": "Mo to 4 Mo; C to 2 Mo (×3); H to 1 Mo; C to 3 Mo (×2); O to 2 Mo (×2); O to 3 Mo"}, "top": {"eV_against_the_top_on_the_structures_mesh": 0.0, "parting_C14–H15_Å": 1.45, "forming_H15–O24_Å": 1.2, "bonded": "Mo to 4 Mo; C to 2 Mo (×3); H to 1 Mo (×2); C to 1 Mo; C to 3 Mo (×2); O to 2 Mo; O to 3 Mo (×2)"}, "after": {"eV_against_the_top_on_the_structures_mesh": -0.62, "parting_C14–H15_Å": 2.64, "forming_H15–O24_Å": 0.98, "bonded": "Mo to 4 Mo; C to 2 Mo (×4); H to 1 Mo; C to 3 Mo (×2); O to 2 Mo; O to 3 Mo (×2)"}}, "at_the_top": {"bonds_to_the_slab_Å": {"Mo1–Mo(s)": [2.59, 2.9, 2.96, 3.15], "C2–Mo(s)": [2.29, 2.37], "H3–Mo(s)": [2.13], "C5–Mo(s)": [2.46, 2.47], "C7–Mo(s)": [2.26, 2.48], "C14–Mo(s)": [2.51], "H15–Mo(s)": [2.06], "C20–Mo(s)": [2.06, 2.26, 2.26], "O21–Mo(s)": [2.13, 2.39], "C22–Mo(s)": [2.08, 2.16, 2.5], "O23–Mo(s)": [2.25, 2.35, 2.52], "O24–Mo(s)": [2.15, 2.15, 2.17]}, "own_bonds_Å": {"Mo1–C5": 2.5, "C2–C5": 1.47, "Mo1–H6": 1.99, "C5–H6": 1.15, "C5–C7": 1.49, "Mo1–C10": 2.29, "Mo1–C12": 2.27, "C10–C12": 1.43, "Mo1–C14": 2.35, "C12–C14": 1.47, "Mo1–C16": 2.35, "C14–C16": 1.44, "Mo1–C18": 2.31, "C10–C18": 1.43, "C16–C18": 1.42, "Mo1–C20": 2.3, "C20–O21": 1.36, "Mo1–C22": 2.18, "C22–O23": 1.36, "H15–O24": 1.2}, "bader_charge_e": -3.79, "bader_charges_e": {"Mo1": 1.02, "C2": -0.36, "C5": -0.28, "C7": -0.33, "C10": -0.14, "C12": -0.16, "C14": -0.44, "C16": -0.1, "C18": -0.14, "C20": -0.25, "O21": -1.05, "C22": -0.23, "O23": -1.08, "O24": -1.11}, "work_function_eV": {"the_layer_alone": 5.01, "with_it": 4.37}, "wavenumbers_cm-1": "1262i 84 114 139 148 172 181 184 189 210 258 275 298 299 307 315 324 342 347 357 371 402 440 460 475 476 480 493 496 527 573 600 639 668 789 806 817 832 858 900 909 927 977 984 1008 1017 1018 1028 1033 1047 1073 1101 1124 1172 1206 1247 1267 1315 1357 1371 1377 1381 1421 2410 2600 2781 3017 3041 3098 3111 3135 3147", "to_the_nearest_spectators_Å": ["H13–O(l) 2.44", "H8–O(l) 2.54", "O21–O(l) 2.66"], "structure_Å": "Mo1 0.00 0.00 2.04; C2 -2.93 -1.84 1.83; H3 -4.06 -1.91 1.91; H4 -2.51 -2.63 2.45; C5 -2.45 -0.47 2.03; H6 -1.75 -0.35 2.93; C7 -3.40 0.67 1.91; H8 -4.45 0.34 2.08; H9 -3.19 1.52 2.58; C10 1.10 -0.40 4.00; H11 0.80 -1.19 4.68; C12 2.02 -0.55 2.91; H13 2.54 -1.47 2.67; C14 2.21 0.74 2.24; H15 3.62 0.58 1.93; C16 1.37 1.65 2.99; H17 1.25 2.71 2.76; C18 0.68 0.97 4.02; H19 -0.02 1.42 4.72; C20 -0.97 1.93 1.25; O21 -1.33 3.16 1.71; C22 0.00 -2.09 1.42; O23 0.82 -3.16 1.62; O24 4.58 0.13 1.36; Mo(s) 1.37 -1.39 -0.10; Mo(s) 0.60 1.18 -0.19; Mo(s) -1.50 -1.62 0.06; Mo(s) -2.23 0.90 0.00; Mo(s) -4.15 -1.61 -0.19; Mo(s) -4.89 0.99 -0.05; Mo(s) 3.24 1.11 -0.03; Mo(s) -0.26 3.62 -0.07; Mo(s) -3.02 3.67 0.10; Mo(s) -0.40 -4.12 0.01; Mo(s) 2.32 -4.02 0.02; Mo(s) 4.07 -1.43 -0.04; Mo(s) 5.96 1.02 -0.01; O(l) 3.69 -3.05 1.20; O(l) -6.23 1.89 1.17; O(l) -2.69 5.39 1.15"}}, "notes": ["Some of the clean face's values are from a cell of another width."], "doubts": ["Some of these results are doubtful; see the notes after them."], "notes_on_the_results": {"doubts": ["On PET-MAD 19 of 112 starts of Mo(CH2CHCH2)Cp(CO)2* on the clean face broke up, so it may split as it lands. Its state is only the lowest that stayed whole."]}, "run_times": ["a search for a fragment's layers with the learned potential PET-MAD (137 atoms): 3,365 s on 16 vCPUs (AMD EPYC).", "anneals by molecular dynamics, and relaxations with a learned potential, and not DFT (108 atoms): 168 s on one shared H100.", "relaxations with a learned potential, and not DFT (108 atoms): 2 s on one shared H100.", "rev-vdW-DF2 relaxation of a slab in our DFT code, 4 runs (108 atoms): 84 to 111 s each on 16 vCPUs (AMD EPYC).", "rev-vdW-DF2 single point on a slab in our DFT code, with a search for lower electronic states, 4 runs (108 to 132 atoms): 52 to 997 s each on 16 vCPUs (AMD EPYC, Intel Xeon).", "a search for a fragment's poses with the learned potential PET-MAD (123 atoms): 1,533 s on 16 vCPUs (AMD EPYC).", "a search for a step's saddles with the learned potential PET-MAD, 2 runs (124 to 132 atoms): 1,281 to 2,723 s each on 16 vCPUs (AMD EPYC, Intel Xeon).", "a search for a fragment's poses among spectators with the learned potential PET-MAD (131 atoms): 1,459 s on 16 vCPUs (AMD EPYC).", "rev-vdW-DF2 search for a saddle and its ends in our DFT code, with the learned potential PET-MAD choosing the steps (132 atoms): 2,710 s on 16 vCPUs (AMD EPYC).", "r²SCAN+rVV10 single point on a slab in our DFT code, with a search for lower electronic states, 2 runs (108 to 132 atoms): 346 to 650 s each on 16 vCPUs (AMD EPYC, Intel Xeon).", "optB88-vdW single point on a slab in our DFT code, with a search for lower electronic states, 2 runs (108 to 132 atoms): 77 to 265 s each on 16 vCPUs (AMD EPYC, Intel Xeon).", "RPBE single point on a slab in our DFT code, with a search for lower electronic states, 2 runs (108 to 132 atoms): 110 to 122 s each on 16 vCPUs (AMD EPYC).", "rev-vdW-DF2 force constants of an adsorbate by finite differences in our DFT code, 4 runs (132 atoms): 1,471 to 3,056 s each on 16 vCPUs (Intel Xeon)."]}